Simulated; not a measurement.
{"formula": "RaLaCuO2(BO3)", "space_group": "P4bm", "property": "magnetic ground state among collinear orders", "method": {"name": "r²SCAN+U (U = 3 eV on Cu)", "program": "dft", "known_error": "It can choose the wrong order, or give one to a crystal that really has none, and on three antiferromagnets of divalent Cu in our tests, r²SCAN with a U made the strongest coupling 1.3 to 1.9 times the measured one."}, "notes": ["The moments are spins alone, and a site's is that within a sphere whose radius is about 0.4 of its atom's shortest bond.", "The values with spin–orbit coupling rest on a further run, with no atom moved and the spins started along c. All the others leave it out.", "Nearly all the compounds of Ra from which the hull is built are copies of like elements' compounds, so a missing competing phase is likelier than usual.", "In our tests on ten oxides and oxychlorides of divalent Cu, the gap in r²SCAN with a U missed measured ones by 0.4 eV on average, and was from 1.0 too narrow to 0.4 too wide."], "caution": "Some of these results are doubtful; see the notes after them.", "structure": {"cell": {"a": 5.62, "c": 7.635}, "sites": [["Ra", "2a", 0, 0, 0], ["La", "2a", 0, 0, 0.4983], ["Cu", "2b", 0.5, 0, 0.2737], ["B", "2b", 0.5, 0, 0.7644], ["O", "2b", 0.5, 0, 0.946], ["O", "4c", 0.1524, 0.6524, 0.6774], ["O", "4c", 0.2526, 0.7526, 0.2926]], "relaxed_in": "r²SCAN+U (U = 3 eV on Cu)", "starting_structure": "a guess, made by putting other elements into another crystal's structure, with its cell estimated from like compounds, by learned potentials and a fit to DFT's volumes"}, "values": {"magnetic_order": "antiferromagnetic", "kind_of_order_is_decided_in_this_method": true, "net_moment_μB_per_formula_unit": 0.0, "site_moments_μB": {"Cu": [0.59, -0.59]}, "with_spin_orbit": {"sizes_of_spin_moments_μB": {"Cu": 0.59}}, "without_it_on_the_same_k_points": {"sizes_of_spin_moments_μB": {"Cu": 0.59}}, "list_of_orders": [{"order": "spins opposed in all of the Cu–Cu pairs at 3.98 Å, none at 5.63 Å and all at 7.62 Å", "energy_meV_per_magnetic_atom": -159}, {"order": "the ground state's order (spins opposed in all of the Cu–Cu pairs at 3.98 Å, none at 5.63 Å and none at 7.62 Å)", "energy_meV_per_magnetic_atom": -159}, {"order": "spins opposed in half of the Cu–Cu pairs at 3.98 Å, half at 5.63 Å and none at 7.62 Å", "energy_meV_per_magnetic_atom": -99}, {"order": "spins opposed in half of the Cu–Cu pairs at 3.98 Å, half at 5.63 Å and all at 7.62 Å", "energy_meV_per_magnetic_atom": -99}, {"order": "parallel spins", "energy_meV_per_magnetic_atom": 0}]}, "ground_state": {"method": "r²SCAN+U", "program": "dft", "energy_above_hull_meV_per_atom": 0}, "notes_on_the_results": {"notes": ["By their coarse meshes of k-points, the list's energies can be several meV off.", "Spins are opposed in all of the Cu–Cu pairs at 3.97 Å and in none at 5.62 Å. The spins form alternating (100) layers, 2.8 Å apart. The pairs that O bridges at over 140° are Cu–O–Cu at 3.97 Å (172°), all opposed.", "This is the lowest state found from nine collinear starts. The list's distances and energies, per Cu, are from rougher runs with fewer k-points, on the structure relaxed from parallel spins. With the two compared states relaxed and with the full k-points, this state lies 164 meV per Cu below parallel spins. The order that is lowest in the list has no final run to set against this one, so the pattern of the opposed spins is in doubt. The list leaves out further states, from −82 up. In the list, the state at 0 is a metal.", "The electrons with a U may settle in several states, and this is the lowest that a search found in this cell."]}}